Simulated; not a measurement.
{"formula": "Pd8CuP2", "space_group": "C2/m", "property": "orbital make-up of the electronic states", "method": {"name": "r²SCAN, with Löwdin's projections of the states", "program": "our DFT code", "known_error": "In our tests on 61 crystals, our DFT code and VASP agreed within 0.05 eV on a centre and 1 point on a share nine times in ten, but another choice of orbitals often changes a share by 10 to 60% of itself, and typically moves a centre by 0.1 eV, or by 0.3 for an early metal's d and 0.7 for a metal's p."}, "notes": ["Our DFT code projects the states on free atoms' orbitals, made orthogonal by Löwdin's method, and our own script averages over energy, so counts and shares are approximate.", "A shell's centre is the mean energy of the middle 80% of its filled states, over all its element's atoms, and its marks are the means around their 10% and 90% points. Its count includes its share of the bonds, so a formally empty shell has one too.", "Energies are from the Fermi level, and states are counted down to −12 eV, or −17 for P 3p. A shell may have gaps between its marks, so its centre is a mean and needn't be a level. Weight in a distant band can pull a mark far out, and the centre too.", "Densities of states are of both spins, and are converged to about 5%, except beside narrow peaks and in dips. Those at the Fermi level are averaged over about 0.1 eV, so beside a steep edge they take in its tail.", "The rest of the states lies in shells that aren't named, such as most elements' outer s, or in no orbital, as between the atoms. Most metals' empty p shells aren't projected on, so their neighbours' counts and shares take in part of that weight."], "values": {"filled_shells": {"Pd 4d": {"electrons_per_atom": 9.2, "centre_eV": -3.02, "lower_mark_eV": -5.3, "upper_mark_eV": -1.1}, "Cu 3d": {"electrons_per_atom": 9.8, "centre_eV": -1.87, "lower_mark_eV": -3.4, "upper_mark_eV": -0.9}, "P 3p": {"electrons_per_atom": 3.4, "centre_eV": -5.65, "lower_mark_eV": -7.1, "upper_mark_eV": -1.3}}, "states_at_the_fermi_level_per_eV_per_atom": 0.42, "mean_states_per_eV_per_atom_in_ranges_from_the_fermi_level": {"−1.5 to 0 eV": 1.11, "−0.3 to 0 eV": 0.48, "0 to 0.3 eV": 0.35, "0 to 1.5 eV": 0.34}, "shares_at_the_fermi_level_percent": {"Pd 4d": 52, "P 3p": 20, "Cu 3d": 6, "the rest": 23}, "states_at_the_fermi_level_per_eV_per_atom_of_its_element": {"Pd 4d": 0.3, "Cu 3d": 0.27, "P 3p": 0.46}}, "structure": {"cell": {"a": 7.23, "b": 10.6, "c": 4.349, "beta": 105.17}, "sites": [["Pd", "4g", 0, 0.2429, 0], ["Pd", "4i", 0.3767, 0, 0.1855], ["Pd", "8j", 0.1957, 0.1284, 0.5905], ["Cu", "2a", 0, 0, 0], ["P", "4h", 0, 0.3219, 0.5]], "relaxed_in": "r²SCAN", "starting_structure": "a calculated one from the Alexandria database"}, "ground_state": {"method": "r²SCAN", "program": "our DFT code", "energy_above_hull_meV_per_atom": 26, "magnetic_order": "none"}, "notes_on_the_results": {"notes": ["Within 1.5 eV of the Fermi level the density of states, per eV and atom and averaged over about 0.1 eV, is highest (1.92) at −1.45 eV. Within 1.5 eV of the Fermi level it is lowest (0.29) at +0.50 eV."]}, "run_times": {"this_property": ["Our DFT code, r²SCAN single point with density of states (11 atoms, 324 k-points, 1,936-point k-mesh for the density of states): 34 s on 16 vCPUs (AMD EPYC)."]}}